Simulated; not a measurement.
{"formula": "Sr(OH)2", "space_group": "Pnma", "property": "relaxed structure and ground state", "method": {"name": "BLYP", "program": "dft", "in_general": "The crystal is relaxed with density functional theory in a plane-wave PAW code, using BLYP, a GGA functional, with spin. DFT starts from a learned potential's guess (PET-MAD or PET-OMat) where that lies near the starting structure, and from the starting structure too where the guess goes far. A few collinear magnetic orders are tried wherever a moment survives, and the relaxation keeps the starting symmetry unless such an order lowers it. All this is at 0 K, for perfectly ordered crystals, without zero-point energy, spin–orbit coupling, a Hubbard U or long-range dispersion forces."}, "values": {"volume_Å3_per_atom": 12.91, "density_g_per_cm3": 3.13, "formation_energy_eV_per_atom": -1.876, "band_gap_eV": 3.92, "least_direct_gap_eV": 4.04, "magnetic_order": "none"}, "structure": {"cell": {"a": 10.396, "b": 4.006, "c": 6.199}, "sites": [["Sr", "4c", 0.1571, 0.25, 0.0898], ["O", "4c", 0.3588, 0.25, 0.8587], ["O", "4c", 0.4035, 0.25, 0.3473], ["H", "4c", 0.4068, 0.25, 0.1901], ["H", "4c", 0.4518, 0.25, 0.8702]], "relaxed_in": "BLYP", "starting_structure": "a calculated one from the Materials Project", "before_relaxation": {"space_group": "Pnma", "cell": {"a": 9.838, "b": 3.913, "c": 6.011}, "sites": [["Sr", "4c", 0.1595, 0.25, 0.1024], ["O", "4c", 0.3752, 0.25, 0.8731], ["O", "4c", 0.3937, 0.25, 0.3457], ["H", "4c", 0.4079, 0.25, 0.1849], ["H", "4c", 0.4735, 0.25, 0.8713]]}}, "notes_on_the_results": {"notes": ["Relaxed Sr(OH)₂: space group Pnma, 20 atoms in the primitive cell, 12.91 Å³ per atom, 3.13 g/cm³", "Neighbours: Sr has 7 O (6 at 2.54 to 2.66 and 1 at 3.02 Å). O1 has 1 H at 0.97 Å and 3 Sr (1 at 2.54 and 2 at 2.61 Å). O2 has 1 H at 0.97 Å and 4 Sr (2 at 2.58, 1 at 2.66 and 1 at 3.02 Å). H1 has 1 O at 0.97 Å, and faces 1 O at 2.11 Å (O–H···O 164°). H2 has 1 O at 0.97 Å, and faces 2 O at 2.84 Å (O–H···O 119°, beyond van der Waals contact). The shortest Sr–Sr distance is 3.99 Å.", "Formation energy: −1.876 eV per atom, from fcc Sr (space group Fm-3m), O₂ molecules and H₂ molecules.", "Magnetism: no moments survive from a start with parallel spins.", "Band gap (BLYP): 3.92 eV, indirect, from the zone-boundary point k = (0, 0, 0.5) to Γ. The least direct gap is 4.04 eV, at Γ. Here k is in the reciprocal axes of the conventional cell."]}, "run_times": {"this_calculation": ["BLYP single point, 2 runs (20 atoms): 6 s (40 k-points, spin-polarised) and 6 s (144 k-points) on 4 vCPUs (AMD EPYC).", "BLYP relaxation (20 atoms, 40 k-points, 9 steps): 9 s on 4 vCPUs (AMD EPYC).", "BLYP single point with band energies (20 atoms, 36 k-points, bands at 79 k-points): 5 s on 16 vCPUs (AMD EPYC).", "BLYP single point with band energies, 2 runs (20 atoms, 36 k-points): 5 s (bands at 15 k-points) and 5 s (bands at 7 k-points) on 4 vCPUs (AMD EPYC).", "Together these used 3.4 vCPU-minutes."]}}